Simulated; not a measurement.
{"formula": "Sc2ZnAl3", "space_group": "Fmmm", "property": "optical response and colour of a metal", "method": {"name": "r²SCAN", "program": "dft", "known_error": "In our tests on 21 metals, its reflectance near 633 nm missed the measured one by 4 percentage points in the median, but by 19 to 28 in copper, TiN and AuAl₂, and in an earlier test by 38 in VN."}, "notes": ["The spectrum is that of independent particles, without local fields or spin–orbit coupling. The free electrons' damping isn't calculated, but taken as 0.1 eV. The transitions between bands are smeared by 0.1 eV, and their lifetimes, which would smooth peaks and dips, are left out.", "A reflectance is a flat surface's at normal incidence, and the colour is that of its mirror reflection in daylight. They and ε are means over polarisations. The film is free-standing and has that mean ε, and the sunlight is AM1.5G. The sphere is far smaller than the wavelength, and a value for a range is a mean over photon energy. The dip is the lowest clear local minimum from 390 to 750 nm, and its place is only rough.", "The lowest plasmon is taken as the first energy at which ε₁ rises through zero with an ε₂ under 2, or under 5 if that zero is sharp. The strongest peak of energy loss can lie far higher. Over 8 eV ε₁ often grazes zero, so the plasmon can be many eV wide, and another zero could have counted. Its energy hasn't been tested against measurement."], "values": {"unscreened_plasma_energy_of_free_electrons_eV": 4.26, "least_unscreened_plasma_energy_over_polarisations_eV": 4.0, "polarisation_of_plasmon_and_onset": "along a", "lowest_plasmon_eV": 14.73, "interband_onset_eV": null, "reflectance_percent": {"450 nm": 43, "550 nm": 49, "633 nm": 53, "650 nm": 53}, "permittivity_at_633_nm": {"ε1": 0.93, "ε2": 19}, "dip_in_reflectance": {"wavelength_nm": 450, "reflectance_percent": 43}, "interband_ε2": {"0.5 eV": 32, "0.75 eV": 26, "1 eV": 25, "1.25 eV": 24, "1.5 eV": 23, "2 eV": 18, "3 eV": 16, "5 eV": 10}, "colour_CIELAB": {"L*": 75, "a*": 2, "b*": 5, "C*": 6}, "sunlight_absorbed_by_an_opaque_piece_percent": 45, "daylight_through_a_10_nm_film_percent": 28, "width_of_hyperbolic_range_eV": 0.0, "absorption_of_a_small_sphere_in_water_um2_per_um3": {"400 to 700 nm": 15, "700 to 1350 nm": 5.5}, "mean_interband_ε2_from_800_to_2500_nm": 26}, "structure": {"cell": {"a": 6.415, "b": 8.808, "c": 15.257}, "sites": [["Sc", "8f", 0.25, 0.25, 0.25], ["Sc", "8g", 0.2497, 0, 0], ["Zn", "8i", 0, 0, 0.3331], ["Al", "8i", 0, 0, 0.1689], ["Al", "16m", 0, 0.2467, 0.4154]], "relaxed_in": "r²SCAN", "starting_structure": "a calculated one from the Alexandria database"}, "ground_state": {"method": "r²SCAN", "program": "dft", "energy_above_hull_meV_per_atom": 16, "magnetic_order": "none"}, "notes_on_the_results": {"notes": ["The free electrons' plasma energy is 4.26 eV (4.7 along a, 4.0 along b and 4.1 along c). The plasmon is given for light polarised along a, where the crystal conducts best. That polarisation's ε₁ first rises through zero at 2.20 eV, but with an ε₂ of 11 that is too damped to count as a plasmon. The lowest zero that is sharp, or has little loss, is the plasmon at 14.73 eV.", "Up to 8 eV, the mean ε₂ of the transitions between bands has a local peak of 18 at 3.4 eV. For light polarised along a, the ε₂ of the transitions between bands is already over 1 at 0.3 eV, the lowest energy that is looked at, so no onset is given. A clear window, in which it stays under 1 just above the plasmon, is looked for only where the plasmon lies under 5 eV.", "At 633 nm, by axis, ε is −3.2 + 12i along a, 2.8 + 22i along b and 3.2 + 22i along c. Depending on the polarisation, it reflects 51% along a, 53% along b and 53% along c, a contrast of 2 points.", "The absorption of a small sphere of it in water has no strong, clear peak between 0.5 and 5 eV, but rises to 48 μm² per μm³ by 5 eV. The sphere's plasmon needs ε₁ near −3.5 and a small ε₂.", "From 0.84 eV to 2.33 eV, ε₁ is negative for one polarisation and positive for another, and that is the widest of several such stretches. But to count as hyperbolic it has to be larger in size than ε₂ in both, and no such range is 0.05 eV wide. Within that stretch it comes nearest at 1.40 eV, where ε is −11 + 26i along a, 6.7 + 24i along b and 6.5 + 24i along c.", "The remaining notes are on the crystal's structure and ground state.", "Another structure of this formula, one built by analogy with a form of Zr₂ZnAl₃, in space group R-3m, lies 14 meV per atom below the crystal."]}, "run_times": {"this_property": ["r²SCAN single point with independent-particle optics (12 atoms, 297 k-points, 128 bands, k·p interpolation between the k-points): 2.6 min on 4 vCPUs (AMD EPYC)."]}}